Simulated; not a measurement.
{"formula": "Ca3Ni6Ge2", "space_group": "Im-3m", "property": "magnetic moments under pressure", "method": {"name": "r²SCAN, from cells of slightly less and more volume with the shape and atoms relaxed, at 0 K", "program": "dft", "known_error": "In our tests of r²SCAN on three strongly magnetic metals, the net moment's fall with pressure was within 12% of the measured one in two of them, but three times too small in YFe₂, and in 29 crystals whose d ln m/d ln V was 1 or more, another meta-GGA found no magnetic order in half, and typically differed by a factor of two in the rest."}, "caution": "The crystal's structure or ground state is in some doubt; see the notes after the results.", "values": {"log_moment_slope_with_log_volume": null, "hydrostatic_bulk_modulus_GPa": 94.1}, "structure": {"cell": {"a": 8.86}, "sites": [["Ca", "12e", 0.2935, 0, 0], ["Ni", "24h", 0, 0.3274, 0.3274], ["Ge", "8c", 0.25, 0.25, 0.25]], "relaxed_in": "r²SCAN", "starting_structure": "a calculated one from the Alexandria database"}, "ground_state": {"method": "r²SCAN", "program": "dft", "energy_above_hull_meV_per_atom": 45, "magnetic_order": "ferromagnetic", "kind_of_order_is_decided_in_this_method": false}, "notes_on_the_results": {"notes": ["With 2% less and more volume (steps of 0.02 in ln V), and the shape and atoms relaxed, in the same magnetic order, the pressure changes by +1.95 and −1.81 GPa, which is a bulk modulus of 94.1 GPa.", "The moments are too weak for a slope, at 0.040 μB per atom. From the squeezed cell to the stretched one, the integral of the spin density's size is 0.041, 0.040 and 0.040 μB per atom.", "The remaining notes are on the crystal's structure and ground state.", "The magnetic order is undecided, since a rougher run with opposed spins, which are slight within the atomic spheres, ended near or below parallel spins and wasn't followed up. DFT often gives a metal weak moments that the real one lacks, so this one's may not be real."]}, "run_times": {"this_property": ["r²SCAN relaxation in a fixed cell, 3 runs (22 atoms, 7×7×7 k-mesh, spin-polarised, 3 steps): 22 to 55 s each on 16 vCPUs, summing to 2.2 min."]}}